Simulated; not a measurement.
{"formula": "Ba2MgB6O12", "space_group": "R-3", "property": "surface energy and band edges", "of": {"face": "(1 0 -1 1)", "termination": "O, with O at 0.62 Å and 2 B at 1.01 Å beneath it as cut"}, "method": {"name": "r²SCAN on a slab, with HSE06 for the band edges that are marked so", "program": "dft", "known_error": "In our tests on ten faces, ionisation energies were on average 0.4 eV off in HSE06 and 0.8 in r²SCAN, and up to 1.1 and 1.7 too low (MgO), and seven faces' affinities 0.3 and 0.4 eV off on average, and up to 0.9 and 1.2; the surface energy is untested."}, "notes": ["The band edges are the crystal's own, and leave out the face's states in the gap.", "The cut isn't flat, but goes round some atoms.", "The cut breaks 9.6 B–O (1.40 to 1.41 Å) and 4.8 Ba–O (2.88 Å) bonds per nm², for the two new faces together.", "The slab is bare and stoichiometric. A learned potential (PET-OMat) chose its cut and starting positions, from which r²SCAN relaxed it, with its middle held. A reconstruction may have been missed.", "The remaining notes are on the crystal's structure and ground state.", "The gap in r²SCAN is typically 20 to 30% too narrow, by our tests."], "caution": "Some of these results are doubtful; see the notes after them.", "values": {"surface_energy_J_per_m2": 0.64, "ionisation_energy_eV": 7.03, "electron_affinity_eV": 0.93, "ionisation_energy_hse06_eV": 7.87, "electron_affinity_hse06_eV": 0.67, "gap_at_face_eV": 5.62, "filled_surface_states_above_valence_top_eV": 0.22, "empty_surface_states_below_conduction_bottom_eV": 0.26, "tensile_surface_stress_averaged_over_directions_N_per_m": -1.1, "outer_atoms_move_out_from_slab_middle_A": {"O": -0.85}}, "structure": {"cell": {"a": 7.079, "c": 16.611}, "sites": [["Ba", "6c", 0, 0, 0.2114], ["Mg", "3a", 0, 0, 0], ["B", "18f", 0.0563, 0.2245, 0.5885], ["O", "18f", 0.005, 0.7674, 0.0794], ["O", "18f", 0.0534, 0.2153, 0.4113]], "relaxed_in": "r²SCAN", "starting_structure": "a measured one from the Crystallography Open Database", "slab": {"atoms": 63, "thickness_A": 17.3, "surface_cell": {"a": 6.88, "b": 6.88, "gamma": 118.1}}}, "ground_state": {"method": "r²SCAN", "program": "dft", "energy_above_hull_meV_per_atom": 0, "magnetic_order": "none"}, "notes_on_the_results": {"notes": ["Relaxing forms new B–O bonds of 1.41 Å in place of severed ones.", "It moves O atoms by up to 2.0 Å, so the values are of a face that has rearranged, and may no longer end as it was cut.", "The surface energy isn't converged with thickness: a thinner slab gives 0.7 J/m².", "The lowest of the face's empty states lies only 1.19 eV under the vacuum level, and so may reach well outside the face.", "The gap at the face isn't converged with thickness: a thinner slab's is at most 5.12 eV.", "The gap is wider than any in our tests, so the band edges may be off by more than in those.", "The surface stress isn't converged with thickness: a thinner slab gives 0.2 N/m."]}, "run_times": {"this_property": ["The learned potential PET-OMat, first guess at the structure, which DFT may not use (21 atoms): 10 s on 4 vCPUs (Intel Xeon).", "The learned potential PET-OMat, screening and relaxations of candidate slabs, 4 runs: from 83 s (at most 128 atoms, 1 face) to 14 min (at most 128 atoms, 13 faces) on 16 vCPUs, summing to 25 min.", "r²SCAN relaxation in a fixed cell, 6 runs (cell with vacuum): from 12 s (42 atoms, 9 k-points, 7 steps) to 70 s (126 atoms, 6 k-points, 6 steps) on 16 vCPUs (AMD EPYC), summing to 3.7 min.", "r²SCAN single point, 6 runs (cell with vacuum): from 12 s (63 atoms, 9 k-points) to 37 s (126 atoms, 6 k-points) on 16 vCPUs (AMD EPYC), summing to 1.9 min.", "r²SCAN single point, 6 runs: from 14 s (21 atoms, 45 k-points) to 29 s (42 atoms, 4 k-points, cell with vacuum) on 4 vCPUs (AMD EPYC), summing to 2.0 min.", "r²SCAN single point with band energies, 3 runs (cell with vacuum): from 22 s (63 atoms, 9 k-points, bands at 8 k-points) to 99 s (126 atoms, 6 k-points, bands at 17 k-points) on 16 vCPUs (AMD EPYC), summing to 2.5 min.", "r²SCAN single point with band energies (21 atoms, 3×3×3 k-mesh, bands at 1 k-point): 6 s on 4 vCPUs (AMD EPYC).", "HSE06 single point with band energies (21 atoms, 3×3×3 k-mesh, bands at 2 k-points): 19 s on 16 vCPUs (AMD EPYC).", "HSE06 single point, 3 runs (cell with vacuum): from 96 s (42 atoms, 4 k-points) to 25 min (84 atoms, 2 k-points) on 16 vCPUs (AMD EPYC), summing to 31 min.", "Together these used 17 vCPU-hours.", "These runs were for 3 cuts of its faces together."]}}